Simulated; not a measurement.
{"formula": "SrHCl", "space_group": "P4/nmm", "property": "lattice thermal conductivity", "of": {"temperature_K": 300}, "method": {"name": "the phonons' Boltzmann equation with three-phonon, four-phonon and isotope scattering, and wave-like tunnelling between branches, on forces from r²SCAN", "program": "The DFT code, phono3py 4.13 and FourPhonon 1.3, with our own scripts for the force constants", "known_error": "In our test of r²SCAN near 300 K on 44 crystals that are bonded in three dimensions, it lay typically 13% above single crystals' measured values and 50% above polycrystals', and one in ten was off by a factor of 2. None of those was a metal or a magnet, or held hydrogen."}, "notes": ["The conductivity is a mean over directions, for the perfect lattice as it is at 0 K, whether or not that survives to this temperature.", "The force constants were fitted to the forces in 108 randomly displaced supercells, with Born charges found by perturbation theory with r²SCAN.", "The strongest bonds set the cubic forces' share, which says little of a loosely held atom.", "The carriers' medians are weighted by the heat that each mode carries, and that of the free path needn't be the product of the other two. These medians follow whichever modes still carry the heat, so more scattering can raise them.", "Branches are counted from the lowest at each wavevector.", "The phonons' mesh has 2,025 wavevectors, and a listed mode's share of the heat is that of all its equivalent wavevectors together. The modes nearest Γ also stand for the longer waves that the mesh misses, so their shares, and those of the lowest frequencies, depend on the mesh. The four-phonon rates are sampled at random, so the lifetime and share of a mode that is scattered mostly that way can be far off.", "Tunnelling between branches is in the conductivity, and is left out of the shares of the heat and of the medians.", "Hydrogen's zero-point motion is large, and its effect on the force constants is left out. In our test, r²SCAN gave LiH 1.5 times its measured conductivity, and NaH 3 times a pressed pellet's.", "Wavevectors q are in the reciprocal axes of the conventional cell.", "The remaining notes are on the crystal's structure and ground state.", "The gap in r²SCAN is typically 20 to 30% too narrow, by our tests."], "structure": {"origin_choice": 2, "cell": {"a": 4.103, "c": 6.979}, "sites": [["Sr", "2c", 0.25, 0.25, 0.202], ["H", "2a", 0.75, 0.25, 0], ["Cl", "2c", 0.25, 0.25, 0.6489]], "relaxed_in": "r²SCAN", "starting_structure": "a measured one from the Crystallography Open Database"}, "values": {"conductivity_W_per_m_K": 4.3, "conductivity_by_axis_W_per_m_K": {"a": 4.9, "b": 4.9, "c": 3.2}, "isotopically_pure_conductivity_W_per_m_K": 4.4, "conductivity_in_100_nm_grains_W_per_m_K": 3.5, "conductivity_by_axis_within_one_100_nm_grain_W_per_m_K": {"a": 3.9, "b": 3.9, "c": 2.6}, "frequency_below_which_heat_is_carried_in_100_nm_grains_cm-1": {"50%": 90, "90%": 147}, "percent_of_heat_by_the_lowest_three_branches_in_100_nm_grains": 64, "lattice_thermal_diffusivity_mm2_per_s": 2.8, "isochoric_heat_capacity_MJ_per_m3_K": 1.55, "heat_carriers": {"median_free_path_nm": 13, "median_speed_km_per_s": 2.2, "median_lifetime_ps": 6.2, "percent_of_heat_capacity_that_carries_half_the_heat": 5.6}, "frequency_below_which_heat_is_carried_cm-1": {"50%": 82, "90%": 144}, "percent_of_heat_by_frequency_cm-1": {"0 to 20": 4, "20 to 40": 16, "40 to 60": 11, "60 to 80": 17, "80 to 100": 18, "100 to 120": 18, "120 to 140": 5, "140 to 160": 7, "over 160": 4}, "percent_of_heat_by_branch": {"1": 18, "2": 23, "3": 27, "4": 8, "5": 8, "6": 3, "7 to 18": 12}, "modes_that_carry_the_most_heat": [{"branch": 3, "at": "q = (1/15, 0, 0)", "equivalent_wavevectors": 4, "frequency_cm-1": 26, "speed_km_per_s": 4.7, "lifetime_ps": 48, "percent_of_heat": 3.3}, {"branch": 2, "at": "q = (1/15, 1/15, 0)", "equivalent_wavevectors": 4, "frequency_cm-1": 22, "speed_km_per_s": 2.9, "lifetime_ps": 110, "percent_of_heat": 2.4}, {"branch": 3, "at": "q = (1/15, 0, 1/9)", "equivalent_wavevectors": 8, "frequency_cm-1": 36, "speed_km_per_s": 4.6, "lifetime_ps": 14, "percent_of_heat": 1.6}, {"branch": 1, "at": "q = (1/15, 0, 1/9)", "equivalent_wavevectors": 8, "frequency_cm-1": 18, "speed_km_per_s": 2.4, "lifetime_ps": 41, "percent_of_heat": 1.2}, {"branch": 1, "at": "q = (1/15, 0, 0)", "equivalent_wavevectors": 4, "frequency_cm-1": 15, "speed_km_per_s": 2.9, "lifetime_ps": 48, "percent_of_heat": 1.2}, {"branch": 2, "at": "q = (1/15, 1/15, 1/9)", "equivalent_wavevectors": 8, "frequency_cm-1": 27, "speed_km_per_s": 2.9, "lifetime_ps": 29, "percent_of_heat": 1.1}, {"branch": 3, "at": "q = (0, 0, 1/9)", "equivalent_wavevectors": 2, "frequency_cm-1": 22, "speed_km_per_s": 4.1, "lifetime_ps": 42, "percent_of_heat": 1.1}, {"branch": 3, "at": "q = (2/15, 1/15, 1/9)", "equivalent_wavevectors": 16, "frequency_cm-1": 62, "speed_km_per_s": 4.4, "lifetime_ps": 5.8, "percent_of_heat": 0.9}], "heat_capacity_weighted_anharmonic_linewidth_percent_of_frequency": 2.0, "cubic_forces_at_classical_thermal_displacements_percent_of_harmonic": 19, "four_phonon_percent_of_heat_carrying_phonons_scattering": 17, "tunnelling_percent_of_conductivity": 3}, "ground_state": {"method": "r²SCAN", "program": "dft", "energy_above_hull_meV_per_atom": 0, "magnetic_order": "none"}, "notes_on_the_results": {"notes": ["The conductivity would be 28% higher without four-phonon scattering, and 3% lower in the relaxation-time approximation.", "Our own correction for the longest sound waves, which phono3py's mesh samples poorly, gives 6% of the conductivity.", "The grains' walls are taken to scatter every phonon. The conductivity in grains includes 0.12 W/(m K) of tunnelling, which was calculated again with the walls' scattering added to the modes' widths. The values by axis within one grain include tunnelling.", "By the fitted force constants, the lowest optical mode at Γ is 101 cm⁻¹, moving the atoms mostly perpendicular to c, with 87% of its kinetic energy on Sr and 13% on Cl; and the lowest mode of the waves that double the cell, at Z, is 53 cm⁻¹, moving the atoms mostly perpendicular to c, with 88% of its kinetic energy on Sr and 11% on Cl. A mode can be low because its atoms are heavy, so these shares needn't show which atom is held most loosely.", "A separate calculation of its harmonic spectrum, by frozen waves, found no imaginary mode at its own wavevectors."]}, "run_times": {"this_property": ["Drawing of randomly displaced supercells: 1 s on 4 vCPUs (Intel Xeon).", "r²SCAN single point, 112 runs: from 6 s (18 atoms, 12 k-points) to 18 s (30 atoms, 12 k-points) on 4 vCPUs (AMD EPYC), summing to 20 min.", "r²SCAN DFPT permittivity and Born charges with their ground state (6 atoms, 72 k-points, further k-points of its own for the field's response): 5 s on 4 vCPUs (AMD EPYC 9R45).", "phono3py and FourPhonon, phonon Boltzmann transport with three-phonon scattering and randomly sampled four-phonon processes, after a fit of force constants to given forces (6 atoms, 2,025 three-phonon q-points): 3.0 min on 16 vCPUs (AMD EPYC).", "Together these used 2.1 vCPU-hours."]}}